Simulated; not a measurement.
{"series": "The ions of Ru(allyl)ₙ(cod), in the gas", "what_changes": "the number of allyl ligands, n", "about": "These values are gathered from the members' own records, and the series may have further members that aren't given here. A pair of members is compared in the methods that have both. The methods disagree on it if two put it in opposite orders, each by more than any stated margin, and it's otherwise too close to tell if one is within that margin. Signs are counted likewise. A percentage is null where the mean size is within the margin. Agreement between methods doesn't show that they're right.", "quantities": [{"quantity": "the vertical ionisation energy, in eV", "methods_and_checks": ["Single points in PySCF, in a triple-zeta basis with diffuse functions (quadruple zeta for CCSD(T)), on ωB97X-D3(BJ) structures, with a shared spin–orbit shift and, unless the value is vertical, zero-point energy. A member may never have been made. The check that follows covers only the members that are marked as within it. On 24 measured vertical ionisation energies of transition metals' compounds (d⁰ and d¹⁰ halides and oxides, metallocenes and two carbonyls), ωB97M-V is off by a mean of 0.22 eV (2.3%), which passes the limit of 5% that was set beforehand, as do its trends."], "members": [{"member": "Ru(cod)", "ωB97M-V": 6.24, "PBE0-D3(BJ)": 6.15, "r²SCAN-D4": 6.16, "B2GP-PLYP-D3(BJ)": 6.41}, {"member": "Ru(allyl)(cod)", "ωB97M-V": 6.77, "PBE0-D3(BJ)": 6.71, "r²SCAN-D4": 6.73, "B2GP-PLYP-D3(BJ)": 6.96}, {"member": "Ru(allyl)2(cod)", "note": "In B2GP-PLYP-D3(BJ), Ru(allyl)2(cod)⁺ at the neutral's structure slid away from the electronic state that it started in.", "ωB97M-V": 7.49, "PBE0-D3(BJ)": 7.41, "r²SCAN-D4": 7.39, "B2GP-PLYP-D3(BJ)": 7.73}], "agreement": {"margin": 0.05, "all methods": {"on_each_member's_sign": {"agree": 3, "disagree": 0}, "on_each_pair's_order": {"agree": 3, "disagree": 0}}, "PBE0-D3(BJ) against ωB97M-V": {"on_each_member's_sign": {"agree": 3, "disagree": 0}, "on_each_pair's_order": {"agree": 3, "disagree": 0}, "mean_difference": -0.0767, "mean_absolute_difference_as_percent_of_the_mean_size": 1.1, "mean_absolute_difference_in_changes_between_members_as_percent_of_their_mean_size": 2.4}, "r²SCAN-D4 against ωB97M-V": {"on_each_member's_sign": {"agree": 3, "disagree": 0}, "on_each_pair's_order": {"agree": 3, "disagree": 0}, "mean_difference": -0.0733, "mean_absolute_difference_as_percent_of_the_mean_size": 1.1, "mean_absolute_difference_in_changes_between_members_as_percent_of_their_mean_size": 4.8}, "B2GP-PLYP-D3(BJ) against ωB97M-V": {"on_each_member's_sign": {"agree": 3, "disagree": 0}, "on_each_pair's_order": {"agree": 3, "disagree": 0}, "mean_difference": 0.2, "mean_absolute_difference_as_percent_of_the_mean_size": 2.9, "mean_absolute_difference_in_changes_between_members_as_percent_of_their_mean_size": 5.6}}}, {"quantity": "the adiabatic ionisation energy, in eV", "methods_and_checks": ["Single points in PySCF, in a triple-zeta basis with diffuse functions (quadruple zeta for CCSD(T)), on ωB97X-D3(BJ) structures, with a shared spin–orbit shift and, unless the value is vertical, zero-point energy. A member may never have been made. Each ion has the lowest form that any start reached. Other isomers weren't searched for, and may lie lower. The check that follows covers only the members that are marked as within it. On 23 measured adiabatic ionisation energies of transition metals' compounds (small oxides, carbonyls, Cp compounds and three monofluorides), ωB97M-V is off by a mean of 0.22 eV (2.9%), which passes the limit of 5% that was set beforehand, as do its trends."], "members": [{"member": "Ru(cod)", "ωB97M-V": 6.08, "PBE0-D3(BJ)": 6.06, "r²SCAN-D4": 6.09, "B2GP-PLYP-D3(BJ)": 6.34}, {"member": "Ru(allyl)(cod)", "ωB97M-V": 6.2, "PBE0-D3(BJ)": 6.2, "r²SCAN-D4": 6.17, "B2GP-PLYP-D3(BJ)": 6.12}, {"member": "Ru(allyl)2(cod)", "ωB97M-V": 6.8, "PBE0-D3(BJ)": 6.8, "r²SCAN-D4": 6.8, "B2GP-PLYP-D3(BJ)": 7.1}], "agreement": {"margin": 0.05, "all methods": {"on_each_member's_sign": {"agree": 3, "disagree": 0}, "on_each_pair's_order": {"agree": 2, "disagree": 1}}, "PBE0-D3(BJ) against ωB97M-V": {"on_each_member's_sign": {"agree": 3, "disagree": 0}, "on_each_pair's_order": {"agree": 3, "disagree": 0}, "mean_difference": -0.00667, "mean_absolute_difference_as_percent_of_the_mean_size": 0.1, "mean_absolute_difference_in_changes_between_members_as_percent_of_their_mean_size": 2.8}, "r²SCAN-D4 against ωB97M-V": {"on_each_member's_sign": {"agree": 3, "disagree": 0}, "on_each_pair's_order": {"agree": 3, "disagree": 0}, "mean_difference": -0.00667, "mean_absolute_difference_as_percent_of_the_mean_size": 0.2, "mean_absolute_difference_in_changes_between_members_as_percent_of_their_mean_size": 5.6}, "B2GP-PLYP-D3(BJ) against ωB97M-V": {"on_each_member's_sign": {"agree": 3, "disagree": 0}, "on_each_pair's_order": {"agree": 2, "disagree": 1}, "mean_difference": 0.16, "mean_absolute_difference_as_percent_of_the_mean_size": 3.4, "mean_absolute_difference_in_changes_between_members_as_percent_of_their_mean_size": 52.8}}}, {"quantity": "the adiabatic electron affinity, in eV", "methods_and_checks": ["Single points in PySCF, in a triple-zeta basis with diffuse functions (quadruple zeta for CCSD(T)), on ωB97X-D3(BJ) structures, with a shared spin–orbit shift and, unless the value is vertical, zero-point energy. A member may never have been made. Each ion has the lowest form that any start reached. Other isomers weren't searched for, and may lie lower. The check that follows covers only the members that are marked as within it. On 36 measured adiabatic electron affinities of transition metals' compounds (mostly oxides and carbonyls, with only two halides), ωB97M-V is off by a mean of 0.20 eV (9.8%), which passes the limit of 12% that was set beforehand, as do its trends."], "members": [{"member": "Ru(cod)", "note": "Ru(cod)⁻ holds its electron so weakly that more diffuse functions might bind it markedly more.", "ωB97M-V": 0.03, "PBE0-D3(BJ)": 0.14, "r²SCAN-D4": 0.18, "B2GP-PLYP-D3(BJ)": 0.11}, {"member": "Ru(allyl)(cod)", "ωB97M-V": 1.14, "PBE0-D3(BJ)": 1.15, "r²SCAN-D4": 1.23, "B2GP-PLYP-D3(BJ)": 1.52}, {"member": "Ru(allyl)2(cod)", "note": "Ru(allyl)2(cod)⁻ has 1 stretched or broken Ru–C bond (3.91 Å). So this value isn't comparable with an intact ion's. In ωB97M-V the anion lies above the neutral and a free electron, so it's at best metastable.", "ωB97M-V": -0.05, "PBE0-D3(BJ)": 0.04, "r²SCAN-D4": 0.13, "B2GP-PLYP-D3(BJ)": -0.24}], "agreement": {"margin": 0.05, "all methods": {"on_each_member's_sign": {"agree": 1, "disagree": 1, "too_close_to_tell": 1}, "on_each_pair's_order": {"agree": 2, "disagree": 0, "too_close_to_tell": 1}}, "PBE0-D3(BJ) against ωB97M-V": {"on_each_member's_sign": {"agree": 1, "disagree": 0, "too_close_to_tell": 2}, "on_each_pair's_order": {"agree": 3, "disagree": 0}, "mean_difference": 0.07, "mean_absolute_difference_as_percent_of_the_mean_size": 17.2, "mean_absolute_difference_in_changes_between_members_as_percent_of_their_mean_size": 8.4}, "r²SCAN-D4 against ωB97M-V": {"on_each_member's_sign": {"agree": 1, "disagree": 0, "too_close_to_tell": 2}, "on_each_pair's_order": {"agree": 2, "disagree": 0, "too_close_to_tell": 1}, "mean_difference": 0.14, "mean_absolute_difference_as_percent_of_the_mean_size": 34.4, "mean_absolute_difference_in_changes_between_members_as_percent_of_their_mean_size": 7.6}, "B2GP-PLYP-D3(BJ) against ωB97M-V": {"on_each_member's_sign": {"agree": 1, "disagree": 0, "too_close_to_tell": 2}, "on_each_pair's_order": {"agree": 3, "disagree": 0}, "mean_difference": 0.09, "mean_absolute_difference_as_percent_of_the_mean_size": 53.3, "mean_absolute_difference_in_changes_between_members_as_percent_of_their_mean_size": 47.9}}}, {"quantity": "the peak of the total cross section for ionisation by electrons, in Å²", "methods_and_checks": ["The binary-encounter-Bethe (BEB) model, on PySCF's Hartree–Fock orbitals with its threshold moved to DFT's ionisation energy, or on G₀W₀'s levels from ωB97X-D3(BJ). Both have core potentials beyond Ne. On 1 measured peak cross section of a transition metal's compound, BEB on Hartree–Fock's levels is off by 0.30 Å² (2.0%), but that is too few to judge."], "members": [{"member": "Ru(cod)", "BEB on Hartree–Fock's levels": 27.4, "BEB on G₀W₀'s levels": 31.9}, {"member": "Ru(allyl)(cod)", "BEB on Hartree–Fock's levels": 32.8, "BEB on G₀W₀'s levels": 38.9}, {"member": "Ru(allyl)2(cod)", "BEB on Hartree–Fock's levels": 39.8, "BEB on G₀W₀'s levels": 47.3}], "agreement": {"BEB on G₀W₀'s levels against BEB on Hartree–Fock's levels": {"on_each_member's_sign": {"agree": 3, "disagree": 0}, "on_each_pair's_order": {"agree": 3, "disagree": 0}, "mean_difference": 6.03, "mean_absolute_difference_as_percent_of_the_mean_size": 18.1, "mean_absolute_difference_in_changes_between_members_as_percent_of_their_mean_size": 24.2}}}, {"quantity": "the mean static electronic polarisability, in Å³", "methods_and_checks": ["ωB97M-V without its VV10 term, in PySCF, with all electrons in x2c-TZVPPall and diffuse functions. The polarisability is the electronic part alone, from the dipole in small static fields. The check that follows covers only the members that are marked as within it. On 16 measured polarisabilities (of hydrides, halides, three metallocenes and OsO4), ωB97M-V is off by a mean of 0.31 Å³ (3.6%), which passes the limit of 6% that was set beforehand, as do its trends."], "members": [{"member": "Ru(cod)", "ωB97M-V": 18.4}, {"member": "Ru(allyl)(cod)", "ωB97M-V": 24.2}, {"member": "Ru(allyl)2(cod)", "ωB97M-V": 28.5}]}]}